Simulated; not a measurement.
{"formula": "Ba12Cl5F19", "space_group": "P-62m", "property": "infrared spectrum", "method": {"name": "r²SCAN, from the harmonic vibrations at Γ and the Born charges", "program": "dft", "known_error": "In our tests of r²SCAN on 200 measured infrared and Raman lines of 41 crystals, half of the frequencies were within 1.6% and nine in ten within 7%, soft ones worst, but no intensity was compared with a measurement."}, "notes": ["By symmetry, the optical modes are 11A1′ + 11E″, seen in Raman spectra alone; 9A2″, seen in infrared spectra alone; 24E′, seen in both Raman and infrared spectra; and 4A1″ + 11A2′, seen in neither.", "Only a few kinds of bond are examined in naming a mode's motion, so it may also stretch others.", "The lines are at their harmonic, transverse frequencies. Stability away from Γ wasn't calculated. Intensities are areas, averaged over directions and for a mole of the formula as it's written. A relative one has the largest as 100, and is null where symmetry forbids the line. Brackets give the direction of the field that is absorbed. Only the main shares of the kinetic energy are given.", "The remaining notes are on the crystal's structure and ground state.", "The gap of a halide in r²SCAN is typically 25 to 35% too narrow, by our tests."], "structure": {"cell": {"a": 14.08, "c": 4.266}, "sites": [["Ba", "3f", 0.178, 0, 0], ["Ba", "3f", 0.6267, 0, 0], ["Ba", "6k", 0.1662, 0.4755, 0.5], ["Cl", "2c", "1/3", "2/3", 0], ["Cl", "3g", 0.8113, 0, 0.5], ["F", "1a", 0, 0, 0], ["F", "3f", 0.4386, 0, 0], ["F", "3g", 0.2797, 0, 0.5], ["F", "6j", 0.1823, 0.3759, 0], ["F", "6k", 0.1256, 0.6382, 0.5]], "relaxed_in": "r²SCAN", "starting_structure": "a calculated one from the Materials Project"}, "values": {"infrared_active_lines": 33, "strongest_line_cm-1": 190, "its_intensity_km_per_mol": 1100, "total_intensity_km_per_mol": 7803, "highest_polar_longitudinal_frequency_cm-1": 350, "lines": [{"frequency_cm-1": 45, "symmetry": "E″", "relative_intensity": null, "raman_active": true, "kinetic_energy": "Ba 82%, F 15%"}, {"frequency_cm-1": 49, "symmetry": "E″", "relative_intensity": null, "raman_active": true, "kinetic_energy": "Ba 86%"}, {"frequency_cm-1": 51, "symmetry": "A1″", "relative_intensity": null, "raman_active": false, "kinetic_energy": "Ba 86%"}, {"frequency_cm-1": 54, "symmetry": "A2′", "relative_intensity": null, "raman_active": false, "kinetic_energy": "Ba 87%"}, {"frequency_cm-1": 55, "symmetry": "A1′", "relative_intensity": null, "raman_active": true, "kinetic_energy": "Ba 84%"}, {"frequency_cm-1": 59, "symmetry": "E′ (⊥ c)", "relative_intensity": 0, "raman_active": true, "kinetic_energy": "Ba 81%"}, {"frequency_cm-1": 63, "symmetry": "E′ (⊥ c)", "relative_intensity": 0, "raman_active": true, "kinetic_energy": "Ba 82%"}, {"frequency_cm-1": 64, "symmetry": "A2′", "relative_intensity": null, "raman_active": false, "kinetic_energy": "Ba 86%"}, {"frequency_cm-1": 66, "symmetry": "E″", "relative_intensity": null, "raman_active": true, "kinetic_energy": "Ba 81%, F 19%"}, {"frequency_cm-1": 67, "symmetry": "A2″ (∥ c)", "relative_intensity": 3, "raman_active": false, "kinetic_energy": "Ba 83%"}, {"frequency_cm-1": 72, "symmetry": "A2″ (∥ c)", "relative_intensity": 8, "raman_active": false, "kinetic_energy": "Ba 80%, F 20%"}, {"frequency_cm-1": 76, "symmetry": "E″", "relative_intensity": null, "raman_active": true, "kinetic_energy": "Ba 95%"}, {"frequency_cm-1": 79, "symmetry": "E′ (⊥ c)", "relative_intensity": 1, "raman_active": true, "kinetic_energy": "Ba 89%"}, {"frequency_cm-1": 93, "symmetry": "E′ (⊥ c)", "relative_intensity": 18, "raman_active": true, "kinetic_energy": "Ba 51%, F 41%"}, {"frequency_cm-1": 101, "symmetry": "A2″ (∥ c)", "relative_intensity": 0, "raman_active": false, "kinetic_energy": "F 60%, Cl 34%"}, {"frequency_cm-1": 104, "symmetry": "A2′", "relative_intensity": null, "raman_active": false, "kinetic_energy": "Ba 51%, F 47%"}, {"frequency_cm-1": 104, "symmetry": "E′ (⊥ c)", "relative_intensity": 0, "raman_active": true, "kinetic_energy": "Ba 76%, Cl 16%"}, {"frequency_cm-1": 109, "symmetry": "E′ (⊥ c)", "relative_intensity": 20, "raman_active": true, "kinetic_energy": "Ba 44%, F 30%, Cl 26%"}, {"frequency_cm-1": 110, "symmetry": "A1′", "relative_intensity": null, "raman_active": true, "kinetic_energy": "Ba 80%"}, {"frequency_cm-1": 113, "symmetry": "A2′", "relative_intensity": null, "raman_active": false, "kinetic_energy": "Cl 39%, Ba 34%, F 27%"}, {"frequency_cm-1": 114, "symmetry": "E″", "relative_intensity": null, "raman_active": true, "kinetic_energy": "F 73%, Ba 25%"}, {"frequency_cm-1": 115, "symmetry": "A2″ (∥ c)", "relative_intensity": 69, "raman_active": false, "kinetic_energy": "F 67%, Ba 26%"}, {"frequency_cm-1": 122, "symmetry": "A1′", "relative_intensity": null, "raman_active": true, "kinetic_energy": "Ba 87%"}, {"frequency_cm-1": 122, "symmetry": "A2′", "relative_intensity": null, "raman_active": false, "kinetic_energy": "Ba 84%"}, {"frequency_cm-1": 125, "symmetry": "E′ (⊥ c)", "relative_intensity": 34, "raman_active": true, "kinetic_energy": "Cl 80%"}, {"frequency_cm-1": 127, "symmetry": "E′ (⊥ c)", "relative_intensity": 58, "raman_active": true, "kinetic_energy": "Cl 78%, Ba 16%"}, {"frequency_cm-1": 127, "symmetry": "E″", "relative_intensity": null, "raman_active": true, "kinetic_energy": "Cl 93%"}, {"frequency_cm-1": 132, "symmetry": "E′ (⊥ c)", "relative_intensity": 1, "raman_active": true, "kinetic_energy": "Ba 67%, Cl 20%"}, {"frequency_cm-1": 135, "symmetry": "E′ (⊥ c)", "relative_intensity": 10, "raman_active": true, "kinetic_energy": "Ba 44%, Cl 43%"}, {"frequency_cm-1": 136, "symmetry": "A1″", "relative_intensity": null, "raman_active": false, "kinetic_energy": "Cl 89%"}, {"frequency_cm-1": 137, "symmetry": "A1′", "relative_intensity": null, "raman_active": true, "kinetic_energy": "Cl 68%, Ba 26%"}, {"frequency_cm-1": 137, "symmetry": "A2′", "relative_intensity": null, "raman_active": false, "kinetic_energy": "Cl 40%, F 38%, Ba 22%"}, {"frequency_cm-1": 138, "symmetry": "A2″ (∥ c)", "relative_intensity": 8, "raman_active": false, "kinetic_energy": "Cl 85%"}, {"frequency_cm-1": 143, "symmetry": "E′ (⊥ c)", "relative_intensity": 0, "raman_active": true, "kinetic_energy": "Cl 59%, Ba 25%, F 16%"}, {"frequency_cm-1": 144, "symmetry": "A2″ (∥ c)", "relative_intensity": 12, "raman_active": false, "kinetic_energy": "Cl 54%, F 43%"}, {"frequency_cm-1": 152, "symmetry": "E′ (⊥ c)", "relative_intensity": 3, "raman_active": true, "kinetic_energy": "Ba 71%, F 18%"}, {"frequency_cm-1": 163, "symmetry": "A1′", "relative_intensity": null, "raman_active": true, "kinetic_energy": "Ba 77%, F 16%"}, {"frequency_cm-1": 186, "symmetry": "A2′", "relative_intensity": null, "raman_active": false, "kinetic_energy": "F 89%", "motion": "stretches Ba–F"}, {"frequency_cm-1": 189, "symmetry": "E″", "relative_intensity": null, "raman_active": true, "kinetic_energy": "F 98%", "motion": "stretches Ba–F"}, {"frequency_cm-1": 190, "symmetry": "E′ (⊥ c)", "relative_intensity": 100, "raman_active": true, "kinetic_energy": "F 86%", "motion": "stretches Ba–F"}, {"frequency_cm-1": 192, "symmetry": "E″", "relative_intensity": null, "raman_active": true, "kinetic_energy": "F 92%", "motion": "stretches Ba–F"}, {"frequency_cm-1": 193, "symmetry": "A1′", "relative_intensity": null, "raman_active": true, "kinetic_energy": "F 74%, Ba 25%", "motion": "stretches Ba–F"}, {"frequency_cm-1": 194, "symmetry": "A1″", "relative_intensity": null, "raman_active": false, "kinetic_energy": "F 93%", "motion": "stretches Ba–F"}, {"frequency_cm-1": 196, "symmetry": "A2″ (∥ c)", "relative_intensity": 49, "raman_active": false, "kinetic_energy": "F 89%", "motion": "stretches Ba–F"}, {"frequency_cm-1": 201, "symmetry": "E′ (⊥ c)", "relative_intensity": 28, "raman_active": true, "kinetic_energy": "F 89%", "motion": "stretches Ba–F"}, {"frequency_cm-1": 211, "symmetry": "A2′", "relative_intensity": null, "raman_active": false, "kinetic_energy": "F 92%", "motion": "stretches Ba–F"}, {"frequency_cm-1": 215, "symmetry": "E′ (⊥ c)", "relative_intensity": 37, "raman_active": true, "kinetic_energy": "F 93%", "motion": "stretches Ba–F"}, {"frequency_cm-1": 221, "symmetry": "E′ (⊥ c)", "relative_intensity": 28, "raman_active": true, "kinetic_energy": "F 93%", "motion": "stretches Ba–F"}, {"frequency_cm-1": 222, "symmetry": "A1′", "relative_intensity": null, "raman_active": true, "kinetic_energy": "F 97%", "motion": "stretches Ba–F"}, {"frequency_cm-1": 227, "symmetry": "E′ (⊥ c)", "relative_intensity": 29, "raman_active": true, "kinetic_energy": "F 91%", "motion": "stretches Ba–F"}, {"frequency_cm-1": 231, "symmetry": "A2′", "relative_intensity": null, "raman_active": false, "kinetic_energy": "F 96%", "motion": "stretches Ba–F"}, {"frequency_cm-1": 234, "symmetry": "A2″ (∥ c)", "relative_intensity": 63, "raman_active": false, "kinetic_energy": "F 93%", "motion": "stretches Ba–F"}, {"frequency_cm-1": 235, "symmetry": "A1′", "relative_intensity": null, "raman_active": true, "kinetic_energy": "F 98%", "motion": "stretches Ba–F"}, {"frequency_cm-1": 237, "symmetry": "E″", "relative_intensity": null, "raman_active": true, "kinetic_energy": "F 94%", "motion": "stretches Ba–F"}, {"frequency_cm-1": 239, "symmetry": "A1″", "relative_intensity": null, "raman_active": false, "kinetic_energy": "F 96%", "motion": "stretches Ba–F"}, {"frequency_cm-1": 240, "symmetry": "E″", "relative_intensity": null, "raman_active": true, "kinetic_energy": "F 95%", "motion": "stretches Ba–F"}, {"frequency_cm-1": 243, "symmetry": "A1′", "relative_intensity": null, "raman_active": true, "kinetic_energy": "F 98%", "motion": "stretches Ba–F"}, {"frequency_cm-1": 245, "symmetry": "A2′", "relative_intensity": null, "raman_active": false, "kinetic_energy": "F 95%", "motion": "stretches Ba–F"}, {"frequency_cm-1": 247, "symmetry": "E′ (⊥ c)", "relative_intensity": 16, "raman_active": true, "kinetic_energy": "F 95%", "motion": "stretches Ba–F"}, {"frequency_cm-1": 251, "symmetry": "E′ (⊥ c)", "relative_intensity": 1, "raman_active": true, "kinetic_energy": "F 93%", "motion": "stretches Ba–F"}, {"frequency_cm-1": 262, "symmetry": "E′ (⊥ c)", "relative_intensity": 63, "raman_active": true, "kinetic_energy": "F 90%", "motion": "stretches Ba–F"}, {"frequency_cm-1": 278, "symmetry": "E″", "relative_intensity": null, "raman_active": true, "kinetic_energy": "F 94%", "motion": "stretches Ba–F"}, {"frequency_cm-1": 279, "symmetry": "A2″ (∥ c)", "relative_intensity": 11, "raman_active": false, "kinetic_energy": "F 94%", "motion": "stretches Ba–F"}, {"frequency_cm-1": 288, "symmetry": "A1′", "relative_intensity": null, "raman_active": true, "kinetic_energy": "F 93%", "motion": "stretches Ba–F"}, {"frequency_cm-1": 289, "symmetry": "E′ (⊥ c)", "relative_intensity": 4, "raman_active": true, "kinetic_energy": "F 96%", "motion": "stretches Ba–F"}, {"frequency_cm-1": 297, "symmetry": "E′ (⊥ c)", "relative_intensity": 7, "raman_active": true, "kinetic_energy": "F 90%", "motion": "stretches Ba–F"}, {"frequency_cm-1": 309, "symmetry": "E′ (⊥ c)", "relative_intensity": 25, "raman_active": true, "kinetic_energy": "F 88%", "motion": "stretches Ba–F"}, {"frequency_cm-1": 321, "symmetry": "A2′", "relative_intensity": null, "raman_active": false, "kinetic_energy": "F 87%", "motion": "stretches Ba–F"}, {"frequency_cm-1": 335, "symmetry": "E′ (⊥ c)", "relative_intensity": 0, "raman_active": true, "kinetic_energy": "F 89%", "motion": "stretches Ba–F"}, {"frequency_cm-1": 337, "symmetry": "A1′", "relative_intensity": null, "raman_active": true, "kinetic_energy": "F 89%", "motion": "stretches Ba–F"}]}, "ground_state": {"method": "r²SCAN", "program": "dft", "energy_above_hull_meV_per_atom": 5, "magnetic_order": "none"}, "notes_on_the_results": {"notes": ["The Born charges, as means over directions and each element's atoms, are 2.65 for Ba, −1.20 for Cl and −1.36 for F. A line's dipole needn't follow from the mean Born charges, since their principal values run from −1.68 to −0.81 for F."]}, "run_times": {"this_property": ["r²SCAN DFPT Γ-point phonons, permittivity and Born charges with their ground state (36 atoms, 24 k-points, further k-points of its own for the field's response): 1.9 min on 16 vCPUs (AMD EPYC)."]}}